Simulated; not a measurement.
{"formula": "Rb3Pb2CeSe6", "space_group": "C2/m", "property": "orbital make-up of the electronic states", "method": {"name": "r²SCAN+rVV10, with Löwdin's projections of the states", "program": "our DFT code", "known_error": "In our tests on 61 crystals, our DFT code and VASP agreed within 0.05 eV on a centre and 1 point on a share nine times in ten, but another choice of orbitals often changes a share by 10 to 60% of itself, and typically moves a centre by 0.1 eV, or by 0.3 for an early metal's d and 0.7 for a metal's p."}, "notes": ["Our DFT code projects the states on free atoms' orbitals, made orthogonal by Löwdin's method, and our own script averages over energy, so counts and shares are approximate.", "A shell's centre is the mean energy of the middle 80% of its filled states, over all its element's atoms, and its marks are the means around their 10% and 90% points. Its count includes its share of the bonds, so a formally empty shell has one too.", "Energies are from the Fermi level, and states are counted down to −12 eV, or −17 for Rb 4p, Pb 6s, Pb 6p, Ce 5d and Se 4p. A shell may have gaps between its marks, so its centre is a mean and needn't be a level. Weight in a distant band can pull a mark far out, and the centre too.", "Densities of states are of both spins, and are converged to about 5%, except beside narrow peaks and in dips. Those at the Fermi level are averaged over about 0.1 eV, so beside a steep edge they take in its tail.", "The empty d shell of Rb isn't projected on, though those of Ca, Sr and Ba are. So the other atoms' figures take in part of that weight, and can read up to about a fifth higher than they would beside one of those three.", "The rest of the states lies in shells that aren't named, such as most elements' outer s, or in no orbital, as between the atoms. Most metals' empty p shells aren't projected on, so their neighbours' counts and shares take in part of that weight.", "The d shell of Ce is wide enough to take in part of the neighbours' states, so its weight in the filled states and at the Fermi level can be too high.", "These states are calculated without spin–orbit coupling, which would split Ce 4f, Pb 6p, Rb 4p and Se 4p.", "The remaining notes are on the crystal's structure and ground state.", "r²SCAN leaves the 4f electron of trivalent Ce at the Fermi level, which can make an insulator a metal. A partly filled 4f shell has several states in r²SCAN, and a calculation can end in one that is up to 0.1 eV per atom above the lowest."], "values": {"filled_shells": {"Rb 4p": {"electrons_per_atom": 6.0, "centre_eV": -10.65, "lower_mark_eV": -11.0, "upper_mark_eV": -10.5}, "Pb 6s": {"electrons_per_atom": 1.9, "centre_eV": -6.86, "lower_mark_eV": -9.2, "upper_mark_eV": -1.4}, "Pb 6p": {"electrons_per_atom": 1.6, "centre_eV": null, "lower_mark_eV": null, "upper_mark_eV": -1.6}, "Ce 5d": {"electrons_per_atom": 2.1, "centre_eV": null, "lower_mark_eV": null, "upper_mark_eV": -0.6}, "Ce 4f": {"electrons_per_atom": 1.0, "centre_eV": -0.79, "lower_mark_eV": -1.5, "upper_mark_eV": -0.1}, "Se 4p": {"electrons_per_atom": 4.7, "centre_eV": -1.51, "lower_mark_eV": -3.1, "upper_mark_eV": -0.6}}, "states_at_the_fermi_level_per_eV_per_atom": 0.56, "mean_states_per_eV_per_atom_in_ranges_from_the_fermi_level": {"−1.5 to 0 eV": 0.99, "−0.3 to 0 eV": 0.48, "0 to 0.3 eV": 0.27, "0 to 1.5 eV": 0.83}, "shares_at_the_fermi_level_percent": {"Se 4p": 65, "Pb 6s": 16, "Ce 4f": 13, "Ce 5d": 3, "Pb 6p": 1, "the rest": 2}, "states_at_the_fermi_level_per_eV_per_atom_of_its_element": {"Pb 6s": 0.54, "Pb 6p": 0.02, "Ce 5d": 0.19, "Ce 4f": 0.89, "Se 4p": 0.73}}, "structure": {"cell": {"a": 7.513, "b": 13.004, "c": 8.269, "beta": 107.55}, "sites": [["Rb", "2a", 0, 0, 0], ["Rb", "4g", 0, 0.3268, 0], ["Pb", "4h", 0, 0.1658, 0.5], ["Ce", "2d", 0, 0.5, 0.5], ["Se", "4i", 0.2511, 0, 0.7049], ["Se", "8j", 0.2261, 0.341, 0.7022]], "relaxed_in": "r²SCAN+rVV10", "starting_structure": "a calculated one from the Alexandria database"}, "ground_state": {"method": "r²SCAN+rVV10", "program": "our DFT code", "energy_above_hull_meV_per_atom": 33, "magnetic_order": "none"}, "notes_on_the_results": {"notes": ["Part of Pb 6p lies far down, among the s bands, which pull its lower mark down to −11.8 eV, and can pull its centre too, which comes out at −3.39 eV, so neither is given as a value.", "Part of Ce 5d lies far down, among the s bands, which pull its lower mark down to −11.6 eV, and can pull its centre too, which comes out at −2.92 eV, so neither is given as a value.", "Within 1.5 eV of the Fermi level the density of states, per eV and atom and averaged over about 0.1 eV, is highest (3.28) at +1.15 eV. It stays above half of that from +0.93 to +1.28 eV. Unaveraged, it is under 0.002, as in a gap or a very light band, from about +0.18 to +0.83 eV.", "The remaining notes are on the crystal's structure and ground state.", "The ground state's Fermi level lies about 0.2 eV below a gap of about 0.7 eV, with 1 hole between them for every 12 atoms."]}, "run_times": {"this_property": ["Our DFT code, r²SCAN+rVV10 single point with density of states (12 atoms, 180 k-points, 1,089-point k-mesh for the density of states): 79 s on 16 vCPUs (Intel Xeon)."]}}